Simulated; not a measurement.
{"formula": "YIr", "space_group": "Pm-3m", "property": "relaxed structure and ground state", "method": {"name": "PBE+D3", "program": "dft", "in_general": "The crystal is relaxed with density functional theory in a plane-wave PAW code, using PBE+D3, with spin. That is PBE, a GGA functional, with the D3(BJ) correction for dispersion forces. DFT starts from a learned potential's guess (PET-MAD or PET-OMat) where that lies near the starting structure, and from the starting structure too where the guess goes far. A few collinear magnetic orders are tried wherever a moment survives, and the relaxation keeps the starting symmetry unless such an order lowers it. All this is at 0 K, for perfectly ordered crystals, without zero-point energy, spin–orbit coupling or a Hubbard U."}, "values": {"volume_Å3_per_atom": 19.53, "density_g_per_cm3": 11.95, "formation_energy_eV_per_atom": -0.79, "band_gap_eV": 0.0, "magnetic_order": "none"}, "structure": {"cell": {"a": 3.393}, "sites": [["Y", "1a", 0, 0, 0], ["Ir", "1b", 0.5, 0.5, 0.5]], "relaxed_in": "PBE+D3", "starting_structure": "a measured one from the Crystallography Open Database", "before_relaxation": {"space_group": "Pm-3m", "cell": {"a": 3.4}, "sites": [["Y", "1a", 0, 0, 0], ["Ir", "1b", 0.5, 0.5, 0.5]]}}, "measured": ["Measured at an unlisted temperature: a = 3.400 Å (Zeitschrift für Metallkunde 80, 192, 1989; COD 1523282). The relaxed volume is 0.6% smaller."], "notes_on_the_results": {"notes": ["Relaxed YIr: space group Pm-3m, 2 atoms in the primitive cell, 19.53 Å³ per atom, 11.95 g/cm³", "Neighbours: Y has 8 Ir at 2.94 Å and 6 Y at 3.39 Å. Ir has 8 Y at 2.94 Å and 6 Ir at 3.39 Å.", "Formation energy: −0.790 eV per atom, from hcp Y (space group P6_3/mmc) and fcc Ir (space group Fm-3m).", "Magnetism: no moments. No lower state came from starting with parallel spins. The first, coarse run had moments, which died in the relaxation.", "Band gap (PBE+D3): none, so it is a metal. The density of states at the Fermi level, averaged over about 0.1 eV, is 0.44 per eV per atom."]}, "run_times": {"this_calculation": ["PBE+D3 single point, 4 runs (2 atoms): from 3 s (1,372 k-points, light settings) to 5 s (256 k-points, spin-polarised) on 4 vCPUs (Intel Xeon), summing to 16 s.", "PBE+D3 relaxation, 3 runs (2 atoms): from 7 s (5,488 k-points, 4 steps) to 11 s (2,916 k-points, spin-polarised, 5 steps) on 4 vCPUs (Intel Xeon), summing to 27 s.", "PBE+D3 single point with band energies (2 atoms, 1,024 k-points, bands at 190 k-points): 4 s on 4 vCPUs (Intel Xeon).", "s-dftd3, D3 dispersion energies at several volumes (2 atoms): 1 s on 4 vCPUs (AMD EPYC).", "Together these used 3.2 vCPU-minutes."]}}